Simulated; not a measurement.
{"series": "the reactions of one O vacancy (at O204, a vacancy of O) in a stack of amorphous HfO₂ on amorphous In₃GaZn₂O₈, by the reagent", "what_changes": "the reagent", "about": "These values are gathered from the members' own records, and the series may have further members that aren't given here. A pair of members is compared in the methods that have both. The methods disagree on it if two put it in opposite orders, each by more than any stated margin, and it's otherwise too close to tell if one is within that margin. Signs are counted likewise. A percentage is null where the mean size is within the margin. Agreement between methods doesn't show that they're right.", "quantities": [{"quantity": "the barrier from the start, in eV", "methods_and_checks": ["Plane-wave PAW DFT, with waves that fade out about a cutoff of 510 eV and end at 561, the one k-point (¼, ¼, ¼) and 0.01 eV of Gaussian smearing. A learned potential proposed each route, and r²SCAN and HSE06 each relaxed its ends and its elastic band, unless a member's note says otherwise. The other hybrids are single points on HSE06's path, and the other functionals on r²SCAN's. Each member has its own lowest route, so the partner atoms can differ, as well as what the series changes. A route has a start and an end. Each is this route's own local minimum, with the reactants or the products side by side, and their lowest form can lie well under it. Against 10 measured activation energies of H₂'s reaction with dangling bonds and of the H's loss, with zero-point terms, HSE06 was 0.35 eV off on average (16% of their size). That missed our marks, but beat predicting no change between like cases. The others' mean misses were: HISS 0.36 eV (17%), r²SCAN 0.39 eV (18%). At the Si and Ge of a channel, its barriers counted from H₂ in the gas were on average 0.33 eV too low (21%), and its energies to free an H atom 0.48 eV too high (18%). Some of the measured barriers count from H₂ dissolved in the oxide, which could move that first error by 0.1 eV (6%) either way. Those are all in Si, SiGe, SiC or SiO₂, and no other material's, passivant's or step's energy was checked."], "members": [{"member": "H that leaves", "note": "The step is H in the O vacancy → the vacancy + H on a nearby anion, in a cell of charge +1. In r²SCAN another route's end, with the products placed otherwise, lies 0.21 eV under this one's, so the barrier from there is that much higher.", "HSE06": 1.78, "HISS": 1.97, "r²SCAN": 1.69}, {"member": "a proton that strips its H", "note": "The step is H in the O vacancy + H on a nearby anion → the vacancy + H₂, in a cell of charge +2. In HSE06 and r²SCAN the program warned that an end may lie above its minimum, which would make the barrier from it too low. In HSE06 and r²SCAN an atom over 5 Å away moves by over 0.4 Å between the ends, so the energies may include a change in the stack itself. In r²SCAN another route's start, with the reactants placed otherwise, lies 0.17 eV under this one's, so the barrier from there is that much higher.", "HSE06": 0.72, "HISS": 0.78, "r²SCAN": 0.55}], "agreement": {"margin": 0.05, "all methods": {"on_each_member's_sign": {"agree": 2, "disagree": 0}, "on_each_pair's_order": {"agree": 1, "disagree": 0}}, "HISS against HSE06": {"on_each_member's_sign": {"agree": 2, "disagree": 0}, "on_each_pair's_order": {"agree": 1, "disagree": 0}, "mean_difference": 0.125, "mean_absolute_difference_as_percent_of_the_mean_size": 10.0, "mean_absolute_difference_in_changes_between_members_as_percent_of_their_mean_size": 12.3}, "r²SCAN against HSE06": {"on_each_member's_sign": {"agree": 2, "disagree": 0}, "on_each_pair's_order": {"agree": 1, "disagree": 0}, "mean_difference": -0.13, "mean_absolute_difference_as_percent_of_the_mean_size": 10.4, "mean_absolute_difference_in_changes_between_members_as_percent_of_their_mean_size": 7.5}}}, {"quantity": "the reverse barrier, in eV", "methods_and_checks": ["Plane-wave PAW DFT, with waves that fade out about a cutoff of 510 eV and end at 561, the one k-point (¼, ¼, ¼) and 0.01 eV of Gaussian smearing. A learned potential proposed each route, and r²SCAN and HSE06 each relaxed its ends and its elastic band, unless a member's note says otherwise. The other hybrids are single points on HSE06's path, and the other functionals on r²SCAN's. Each member has its own lowest route, so the partner atoms can differ, as well as what the series changes. A route has a start and an end. Each is this route's own local minimum, with the reactants or the products side by side, and their lowest form can lie well under it. Against 10 measured activation energies of H₂'s reaction with dangling bonds and of the H's loss, with zero-point terms, HSE06 was 0.35 eV off on average (16% of their size). That missed our marks, but beat predicting no change between like cases. The others' mean misses were: HISS 0.36 eV (17%), r²SCAN 0.39 eV (18%). At the Si and Ge of a channel, its barriers counted from H₂ in the gas were on average 0.33 eV too low (21%), and its energies to free an H atom 0.48 eV too high (18%). Some of the measured barriers count from H₂ dissolved in the oxide, which could move that first error by 0.1 eV (6%) either way. Those are all in Si, SiGe, SiC or SiO₂, and no other material's, passivant's or step's energy was checked."], "members": [{"member": "H that leaves", "note": "The step is H in the O vacancy → the vacancy + H on a nearby anion, in a cell of charge +1. In r²SCAN another route's end, with the products placed otherwise, lies 0.21 eV under this one's, so the barrier from there is that much higher.", "HSE06": 0.44, "HISS": 0.49, "r²SCAN": 0.31}, {"member": "a proton that strips its H", "note": "The step is H in the O vacancy + H on a nearby anion → the vacancy + H₂, in a cell of charge +2. In HSE06 and r²SCAN the program warned that an end may lie above its minimum, which would make the barrier from it too low. In HSE06 and r²SCAN an atom over 5 Å away moves by over 0.4 Å between the ends, so the energies may include a change in the stack itself. In r²SCAN another route's start, with the reactants placed otherwise, lies 0.17 eV under this one's, so the barrier from there is that much higher.", "HSE06": 0.34, "HISS": 0.28, "r²SCAN": 0.43}], "agreement": {"margin": 0.05, "all methods": {"on_each_member's_sign": {"agree": 2, "disagree": 0}, "on_each_pair's_order": {"agree": 0, "disagree": 1}}, "HISS against HSE06": {"on_each_member's_sign": {"agree": 2, "disagree": 0}, "on_each_pair's_order": {"agree": 1, "disagree": 0}, "mean_difference": -0.005, "mean_absolute_difference_as_percent_of_the_mean_size": 14.1, "mean_absolute_difference_in_changes_between_members_as_percent_of_their_mean_size": 110.0}, "r²SCAN against HSE06": {"on_each_member's_sign": {"agree": 2, "disagree": 0}, "on_each_pair's_order": {"agree": 0, "disagree": 1}, "mean_difference": -0.02, "mean_absolute_difference_as_percent_of_the_mean_size": 28.2, "mean_absolute_difference_in_changes_between_members_as_percent_of_their_mean_size": 220.0}}}, {"quantity": "the reaction energy, in eV", "methods_and_checks": ["Plane-wave PAW DFT, with waves that fade out about a cutoff of 510 eV and end at 561, the one k-point (¼, ¼, ¼) and 0.01 eV of Gaussian smearing. A learned potential proposed each route, and r²SCAN and HSE06 each relaxed its ends and its elastic band, unless a member's note says otherwise. The other hybrids are single points on HSE06's path, and the other functionals on r²SCAN's. Each member has its own lowest route, so the partner atoms can differ, as well as what the series changes. A route has a start and an end. Each is this route's own local minimum, with the reactants or the products side by side, and their lowest form can lie well under it. Against 10 measured activation energies of H₂'s reaction with dangling bonds and of the H's loss, with zero-point terms, HSE06 was 0.35 eV off on average (16% of their size). That missed our marks, but beat predicting no change between like cases. The others' mean misses were: HISS 0.36 eV (17%), r²SCAN 0.39 eV (18%). At the Si and Ge of a channel, its barriers counted from H₂ in the gas were on average 0.33 eV too low (21%), and its energies to free an H atom 0.48 eV too high (18%). Some of the measured barriers count from H₂ dissolved in the oxide, which could move that first error by 0.1 eV (6%) either way. Those are all in Si, SiGe, SiC or SiO₂, and no other material's, passivant's or step's energy was checked."], "members": [{"member": "H that leaves", "note": "The step is H in the O vacancy → the vacancy + H on a nearby anion, in a cell of charge +1. In r²SCAN another route's end, with the products placed otherwise, lies 0.21 eV under this one's, so the barrier from there is that much higher.", "HSE06": 1.34, "HISS": 1.48, "r²SCAN": 1.38}, {"member": "a proton that strips its H", "note": "The step is H in the O vacancy + H on a nearby anion → the vacancy + H₂, in a cell of charge +2. In HSE06 and r²SCAN the program warned that an end may lie above its minimum, which would make the barrier from it too low. In HSE06 and r²SCAN an atom over 5 Å away moves by over 0.4 Å between the ends, so the energies may include a change in the stack itself. In r²SCAN another route's start, with the reactants placed otherwise, lies 0.17 eV under this one's, so the barrier from there is that much higher.", "HSE06": 0.38, "HISS": 0.51, "r²SCAN": 0.12}], "agreement": {"margin": 0.05, "all methods": {"on_each_member's_sign": {"agree": 2, "disagree": 0}, "on_each_pair's_order": {"agree": 1, "disagree": 0}}, "HISS against HSE06": {"on_each_member's_sign": {"agree": 2, "disagree": 0}, "on_each_pair's_order": {"agree": 1, "disagree": 0}, "mean_difference": 0.135, "mean_absolute_difference_as_percent_of_the_mean_size": 15.7, "mean_absolute_difference_in_changes_between_members_as_percent_of_their_mean_size": 1.0}, "r²SCAN against HSE06": {"on_each_member's_sign": {"agree": 2, "disagree": 0}, "on_each_pair's_order": {"agree": 1, "disagree": 0}, "mean_difference": -0.11, "mean_absolute_difference_as_percent_of_the_mean_size": 17.4, "mean_absolute_difference_in_changes_between_members_as_percent_of_their_mean_size": 31.2}}}]}